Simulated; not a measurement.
{"property": "formation energy and charge levels of a defect in a 2D semiconductor or insulator", "host": "monolayer MoS₂ (2H)", "formula": "MoS2", "defect": "Re on a site of Mo beside F on a site of S", "symbol": "Re_Mo–F_S", "series": ["Atoms on a site of Mo, beside F on a site of S, in monolayer MoS₂, with what is put in changing", "Monolayers with Re on the site of a cation beside F on the site of an anion, with the host changing"], "method": "Plane-wave PAW DFT in our DFT code, on a free-standing monolayer that repeats only in its plane, with no symmetry and no vibrations. r²SCAN+rVV10 made 78 rough relaxations in a cell of 48 sites at one k-point, from different sites, remade bonds, random moves and net spins, and from the lowest neutral shapes among 120 relaxations in a learned potential. The search had no starts from the learned potential PET-MAD. In 3,051 other cases its starts gave a neutral form over 0.1 eV (4% of a typical gap) below the other first starts' in 1.0%, and such a form of another defect in 2.4%. That test covered only neutral states. r²SCAN+rVV10 relaxed the lowest few at each charge in the main cell of 108 sites at Γ, and HSE06, which has no dispersion here, relaxed the lowest few of those, and each charge's shape at the next. r²SCAN+rVV10 also tried HSE06's lowest. rev-vdW-DF2 relaxed only r²SCAN+rVV10's lowest, or failing that HSE06's. Each of these three functionals has its own lattice, which is held. Forces were brought under 0.025 eV/Å. The charges from −2 to +2 were tried. The screened hybrid is a single point on HSE06's structure. It is r²SCAN with a share of exact exchange that follows the sheet's calculated screening, from 6% at short range to 100% at long range. Spin–orbit coupling is only in the values that name it, which are single points with any moment along the normal. Each listed charge's lowest state in the main cell was tested by our DFT code's search for lower electronic states. A charged cell is corrected to a lone defect by our own form of the dielectric-slab correction (after Komsa and others, Phys. Rev. X 4, 031044), with r²SCAN+rVV10's static polarisabilities and the far atoms' potentials.", "lab_check_and_known_error": "This kind missed its lab check for levels, sites and ionisation energies, and passed it for the type of doping. The levels were measured by tunnelling in Mo and W dichalcogenides on substrates, while these sheets are free, and are themselves uncertain by 0.1 to 0.35 eV. With spin–orbit shifts added, HSE06's one-electron levels missed 21 measured depths by 0.30 eV on average (14% of the gap, against a mark of 10%), mostly by being shallower, and ordered 87% of clearly different pairs rightly. Its charge transition levels missed 12 by 0.29 eV (15%), the screened hybrid's by 0.27 (14%), and both ordered only 55% rightly. HSE06 had the measured type of doping in 24 of 26 cases, and the site, shape or spin in 10 of 14, some of them measured on thicker crystals, and two hosts' ionisation energies missed by 3% on average. Before doubtful measurements were set aside those were 25 of 29, 10 of 15 and, for three hosts, 6%. No formation energy was checked against a measurement. In r²SCAN+rVV10, and mostly in Mo and W dichalcogenides, a cell about twice as large moved formation energies and levels by 0.02 eV on average (under 1% of the mean energy or gap), though a shallow carrier's can move by 0.2. In that functional VASP repeated 49 formation energies to 0.02 eV on average (0.7% of their mean size), and 99 levels to under 0.01 eV (0.3% of the gap). In 59 cases from across this kind, a search with three times the starts found an HSE06 state that was over 0.1 eV lower (4% of a typical gap) at 10 of 195 charges, by up to 0.85 eV, though at none in a Mo or W dichalcogenide.", "definitions": "A defect counts as named while its guests stay near their sites and no other atom leaves its own by most of a bond. Other defects of the same atoms, such as swaps, weren't searched in full. Charge transition levels are thermodynamic, between the lowest shapes and spins found at each charge, and include the weakly screened energy of charging a sheet in vacuum. Of the band gaps, only the screened hybrid's and G₀W₀'s have that energy too, so a level just beyond another method's edge (a negative depth) can be inside a free sheet's gap. The screened hybrid's depths can be a few tenths of an eV too large, as its gap is mostly wider than G₀W₀'s and lacks spin–orbit coupling. A substrate or a dielectric would narrow the gap, and make donors and acceptors shallower. A carrier spreads over the cell if its mean weight on the outer half of the atoms is over 60% of that on all. A charge that is only such a carrier isn't counted, and a method that doesn't hold a charge has no value for its levels. A defect that is positive at mid-gap acts as a donor, and one that is negative as an acceptor, while a neutral one may still be a deep trap. There two charges are given where a level lies within 0.1 eV, and a neutral defect's spread carrier counts as given up. The screening length is 2π times the in-plane polarisability. One-electron levels are Kohn–Sham eigenvalues above that method's valence band, aligned by the far atoms with no charge correction. They're among the ten bands on either side of the last filled one, less those that spread over the cell. Without spin or spin–orbit coupling each holds two electrons. HSE06's solid reservoirs have r²SCAN+rVV10's cells, which are scaled to its own minimum unless they hold layers, chains or molecules. In a limit that is rich in one of the host's elements, the monolayer sets the other's, and no further compound is considered. A method in which the monolayer is unstable against its elements has no such limits. Heights count from the bent sheet, and nearest atoms are in Å from the defect's middle, with z along the normal. Moments are Hirshfeld's. A small v is a vacancy.", "notes": ["HSE06 suits metals poorly, so its formation energies that rest on metallic Re are less sure, though the levels don't rest on that. In HSE06, r²SCAN+rVV10 and rev-vdW-DF2 that metal has a cohesion of about 6.8, 8.0 and 8.1 eV an atom.", "In HSE06 the level to the charge -2 lies well inside the conduction band, and isn't listed.", "In the screened hybrid the charge +2 is stable over less than 0.15 eV, which is within the method's error.", "In the screened hybrid the charge -1 is stable over less than 0.15 eV, which is within the method's error."], "host_values": {"lattice_constants_Å": {"HSE06": [3.15], "r²SCAN+rVV10": [3.172], "rev-vdW-DF2": [3.17]}, "bonds_in_HSE06_Å": {"Mo–S": [2.39]}, "band_gap_eV": {"HSE06": 2.22, "screened hybrid": 2.75, "r²SCAN+rVV10": 1.77, "rev-vdW-DF2": 1.73, "r²SCAN+rVV10 with spin–orbit coupling": 1.73, "G₀W₀ from r²SCAN, on HSE06's structure": 2.49}, "valence_band_from_the_vacuum_eV": {"HSE06": -6.38, "screened hybrid": -6.66, "r²SCAN+rVV10": -6.16, "rev-vdW-DF2": -6.16, "r²SCAN+rVV10 with spin–orbit coupling": -6.12}, "static_screening_length_in_r²SCAN+rVV10_Å": 42.2, "formation_energy_eV_per_formula_unit": {"HSE06": -2.92, "r²SCAN+rVV10": -2.78, "rev-vdW-DF2": -2.68}}, "formation_energy_when_neutral_eV": {"from hcp Re, F₂ gas, bcc Mo and α-S": {"HSE06": 0.81, "r²SCAN+rVV10": 0.61, "rev-vdW-DF2": 0.7}, "on the two limits": "They are lower bounds, since a guest's own compounds with the host's elements may form first, which can raise them by several eV.", "Mo-rich, with Re from hcp Re and F from F₂ gas": {"HSE06": -0.65, "r²SCAN+rVV10": -0.78, "rev-vdW-DF2": -0.64}, "S-rich, with Re from hcp Re and F from F₂ gas": {"HSE06": -2.11, "r²SCAN+rVV10": -2.16, "rev-vdW-DF2": -1.97}}, "energy_to_part_it_into_its_two_neutral_defects_eV": {"HSE06": 0.75, "r²SCAN+rVV10": 0.68, "rev-vdW-DF2": 0.82}, "charge_with_the_Fermi_level_at_mid_gap": {"HSE06": "0", "screened hybrid": "0", "r²SCAN+rVV10": "0", "rev-vdW-DF2": "0"}, "charges_stable_within_the_gap": {"HSE06": [1, 0], "screened hybrid": [2, 1, 0, -1]}, "charge_transition_levels": [{"transition": "(+2/+1)", "from_the_vacuum_eV": {"HSE06": -6.62, "screened hybrid": -6.58, "r²SCAN+rVV10": -6.59, "rev-vdW-DF2": -6.56, "r²SCAN+rVV10 with spin–orbit coupling": -6.59}, "above_the_valence_band_eV": {"HSE06": -0.25, "screened hybrid": 0.08, "r²SCAN+rVV10": -0.43, "rev-vdW-DF2": -0.4, "r²SCAN+rVV10 with spin–orbit coupling": -0.46}, "below_the_conduction_band_eV": {"HSE06": 2.47, "screened hybrid": 2.68, "r²SCAN+rVV10": 2.19, "rev-vdW-DF2": 2.13, "r²SCAN+rVV10 with spin–orbit coupling": 2.19}}, {"transition": "(+1/0)", "from_the_vacuum_eV": {"HSE06": -5.5, "screened hybrid": -5.47, "r²SCAN+rVV10": -5.5, "rev-vdW-DF2": -5.64, "r²SCAN+rVV10 with spin–orbit coupling": -5.51}, "above_the_valence_band_eV": {"HSE06": 0.88, "screened hybrid": 1.19, "r²SCAN+rVV10": 0.66, "rev-vdW-DF2": 0.52, "r²SCAN+rVV10 with spin–orbit coupling": 0.62}, "below_the_conduction_band_eV": {"HSE06": 1.35, "screened hybrid": 1.56, "r²SCAN+rVV10": 1.1, "rev-vdW-DF2": 1.21, "r²SCAN+rVV10 with spin–orbit coupling": 1.11}}, {"transition": "(0/-1)", "from_the_vacuum_eV": {"HSE06": -4.01, "screened hybrid": -3.99}, "above_the_valence_band_eV": {"HSE06": 2.37, "screened hybrid": 2.67}, "below_the_conduction_band_eV": {"HSE06": -0.15, "screened hybrid": 0.08}}], "agreement_of_the_methods": "HSE06, r²SCAN+rVV10 and rev-vdW-DF2 agree on the sign of the formation energy from the elements, and span 0.20 eV, or 25% of the largest. HSE06, screened hybrid, r²SCAN+rVV10 and rev-vdW-DF2 agree on its charge at mid-gap. From the vacuum, the 4 functionals' (+2/+1) levels span 0.06 eV, or 3% of HSE06's gap. From the vacuum, the 4 functionals' (+1/0) levels span 0.17 eV, or 8% of HSE06's gap. From the vacuum, the 2 functionals' (0/-1) levels span 0.02 eV, or 1% of HSE06's gap.", "states": [{"charge": 2, "method": "HSE06", "net_spin_μB": 0, "structure": "One Re lies on a site of Mo, with 1 F at 2.17 Å, 5 S at 2.36 Å and 6 Mo at 3.11 (×2) and 3.14 (×4) Å. One F lies 0.34 Å inwards from a site of S, with 1 Re at 2.17 Å and 2 Mo at 2.21 Å. The two sites are 2.39 Å apart. The Re and the F are 2.17 Å apart.", "Bader_charges_e": ["Re +1.10", "F -0.71"], "one_electron_levels_in_the_gap_eV": {"HSE06": ["1.60: empty, 38% on Mo, 31% on Re, 26% on S, 6% on F", "1.79 (×2): empty, 52% on Mo, 28% on S, 15% on Re, 6% on F", "2.15: empty, 69% on Mo, 24% on S"], "r²SCAN+rVV10 with spin–orbit coupling": ["0.98 (×2): empty", "1.19 (×2): empty", "1.31 (×2): empty", "1.59 (×2): empty"]}, "charge_correction_eV": 3.01, "nearest_atoms": ["Re 0.00 -0.89 -0.05", "F 0.00 0.89 1.19", "Mo -1.57 1.83 -0.04", "Mo 1.57 1.83 -0.04", "S -1.53 -1.76 1.51", "S 1.53 -1.76 1.52", "S 1.54 -1.81 -1.57", "S -1.54 -1.81 -1.57", "S 0.00 0.92 -1.58", "Mo 3.11 -0.88 -0.03", "Mo -3.11 -0.88 -0.03", "S -1.56 3.62 1.52", "S 1.56 3.62 1.52", "S 3.12 0.94 1.53", "S -3.12 0.94 1.52", "Mo 1.56 -3.62 0.00", "Mo -1.56 -3.62 0.00"]}, {"charge": 1, "method": "HSE06", "net_spin_μB": 1, "structure": "One Re lies 0.15 Å along the normal and 0.10 Å sideways from a site of Mo, with 5 S at 2.33 (×3) and 2.36 (×2) Å and 6 Mo at 3.07 (×2), 3.12 (×2) and 3.24 (×2) Å. One F lies 0.21 Å inwards and 0.30 Å sideways from a site of S, with 2 Mo at 2.12 Å. The two sites are 2.39 Å apart. The Re and the F are 2.68 Å apart.", "largest_moments_μB": ["Re 0.74", "F 0.06"], "Bader_charges_e": ["Re +1.02", "F -0.72"], "one_electron_levels_in_the_gap_eV": {"HSE06": ["0.01: up, filled, 34% on S, 33% on Re, 27% on Mo, 7% on F", "2.02 (×2): up, empty, 64% on Mo, 23% on S, 11% on Re", "1.75: down, empty, 38% on Re, 28% on Mo, 27% on S, 7% on F"], "r²SCAN+rVV10 with spin–orbit coupling": ["0.17: filled", "1.13: empty", "1.50 (×2): empty", "1.56: empty", "1.59: empty"]}, "charge_correction_eV": 0.75, "nearest_atoms": ["Re 0.00 -1.11 -0.19", "F 0.00 1.11 1.32", "Mo -1.55 1.73 0.01", "Mo 1.55 1.73 0.00", "S 1.51 -1.88 1.46", "S -1.51 -1.88 1.46", "S 1.61 -1.95 -1.65", "S -1.61 -1.95 -1.65", "S 0.00 0.79 -1.54", "S -1.57 3.54 1.54", "S 1.57 3.54 1.54", "Mo 1.58 -3.74 -0.06", "Mo -1.58 -3.74 -0.06", "S 3.10 0.80 1.54", "S -3.10 0.80 1.54", "Mo 3.12 -0.99 -0.04", "Mo -3.12 -0.99 -0.03", "Mo 0.00 4.44 -0.01"]}, {"charge": 0, "method": "HSE06", "net_spin_μB": 0, "structure": "One Re lies 0.22 Å along the normal and 0.12 Å sideways from a site of Mo, with 5 S at 2.30, 2.32 (×2) and 2.36 (×2) Å and 6 Mo at 3.06 (×2), 3.14 (×2) and 3.25 (×2) Å. One F lies 0.12 Å inwards and 0.45 Å sideways from a site of S, with 2 Mo at 2.11 Å. The two sites are 2.39 Å apart. The Re and the F are 2.92 Å apart.", "Bader_charges_e": ["Re +0.95", "F -0.73"], "one_electron_levels_in_the_gap_eV": {"HSE06": ["0.72: filled, 45% on Re, 29% on S, 21% on Mo, 6% on F"], "r²SCAN+rVV10 with spin–orbit coupling": ["0.80 (×2): filled"]}, "nearest_atoms": ["Re 0.00 -1.19 -0.27", "F 0.00 1.19 1.42", "Mo -1.53 1.66 0.04", "Mo 1.52 1.66 0.03", "S 1.48 -1.93 1.41", "S -1.48 -1.93 1.42", "S 0.00 0.73 -1.54", "S -1.65 -2.02 -1.67", "S 1.65 -2.02 -1.68", "S -1.57 3.49 1.56", "S 1.57 3.49 1.56", "Mo 1.58 -3.81 -0.09", "Mo -1.58 -3.81 -0.09", "S 3.09 0.72 1.55", "S -3.10 0.72 1.56", "Mo -3.13 -1.07 -0.04", "Mo 3.13 -1.07 -0.05", "Mo 0.00 4.39 0.00"], "next_states_found": [{"higher_by_eV": {"HSE06": 0.47}, "net_spin_μB": 2, "structure": "One Re lies 0.15 Å along the normal and 0.20 Å sideways from a site of Mo, with 5 S at 2.32, 2.34 (×2), 2.36 and 2.39 Å and 6 Mo at 3.00, 3.03, 3.07, 3.22, 3.26 and 3.41 Å. One F lies 0.23 Å inwards and 0.25 Å sideways from a site of S, with 2 Mo at 2.10 and 2.20 Å. The two sites are 2.39 Å apart. The Re and the F are 2.70 Å apart."}]}, {"charge": -1, "method": "HSE06", "net_spin_μB": 1, "structure": "One Re lies 0.21 Å along the normal and 0.12 Å sideways from a site of Mo, with 5 S at 2.32 (×3) and 2.36 (×2) Å and 6 Mo at 3.06 (×2), 3.16 (×2) and 3.27 (×2) Å. One F lies 0.15 Å inwards and 0.51 Å sideways from a site of S, with 2 Mo at 2.15 Å. The two sites are 2.39 Å apart. The Re and the F are 2.96 Å apart.", "largest_moments_μB": ["Mo 0.52", "Mo 0.49", "Mo -0.20"], "Bader_charges_e": ["Re +0.95", "F -0.75"], "one_electron_levels_in_the_gap_eV": {"HSE06": ["0.91: up, filled, 46% on Re, 28% on S, 21% on Mo, 6% on F", "1.53: up, filled, 66% on Mo, 28% on S", "0.02: down, filled, 58% on Mo, 37% on S", "0.18: down, filled, 68% on Mo, 28% on S", "0.92: down, filled, 46% on Re, 28% on S, 20% on Mo, 6% on F"]}, "charge_correction_eV": 0.76, "nearest_atoms": ["Re 0.00 -1.23 -0.26", "F 0.00 1.23 1.39", "Mo -1.60 1.61 0.03", "Mo 1.61 1.60 0.02", "S -1.48 -1.95 1.42", "S 1.49 -1.95 1.42", "S 1.65 -2.04 -1.67", "S -1.65 -2.04 -1.67", "S 0.00 0.72 -1.53", "S 1.59 3.45 1.54", "S -1.59 3.45 1.55", "Mo 1.59 -3.83 -0.08", "Mo -1.59 -3.83 -0.08", "S -3.13 0.68 1.57", "S 3.14 0.67 1.58", "Mo -3.15 -1.10 -0.04", "Mo 3.15 -1.10 -0.04", "Mo 0.00 4.37 0.01"], "next_states_found": [{"higher_by_eV": {"HSE06": 0.33}, "net_spin_μB": 3, "structure": "One Re lies 0.15 Å along the normal and 0.27 Å sideways from a site of Mo, with 5 S at 2.33 (×2), 2.36 (×2) and 2.39 Å and 6 Mo at 2.97 (×2), 3.15 (×2) and 3.46 (×2) Å. One F lies 0.26 Å inwards and 0.22 Å sideways from a site of S, with 2 Mo at 2.16 Å. The two sites are 2.39 Å apart. The Re and the F are 2.72 Å apart."}]}], "lowest_neutral_shapes_of_the_search": [{"method": "r²SCAN+rVV10, roughly, in the small cell", "above_the_lowest_eV": 0.0, "net_spin_μB": 0, "structure": "One Re lies 0.22 Å along the normal and 0.13 Å sideways from a site of Mo, with 5 S at 2.32 (×3) and 2.37 (×2) Å and 6 Mo at 3.08 (×2), 3.17 (×2) and 3.28 (×2) Å. One F lies 0.12 Å inwards and 0.45 Å sideways from a site of S, with 2 Mo at 2.12 Å. The two sites are 2.40 Å apart. The Re and the F are 2.95 Å apart."}, {"method": "r²SCAN+rVV10, roughly, in the small cell", "above_the_lowest_eV": 0.44, "net_spin_μB": 2, "structure": "One Re lies 0.14 Å along the normal and 0.16 Å sideways from a site of Mo, with 5 S at 2.33, 2.35 (×3) and 2.39 Å and 6 Mo at 3.04, 3.07, 3.11, 3.23, 3.28 and 3.36 Å. One F lies 0.21 Å inwards and 0.25 Å sideways from a site of S, with 2 Mo at 2.09 and 2.29 Å. The two sites are 2.40 Å apart. The Re and the F are 2.68 Å apart."}], "run_times": ["r²SCAN+rVV10 single point in our DFT code (48 atoms): 16 s on 4 vCPUs (AMD EPYC).", "r²SCAN+rVV10 rough relaxations of the search, up to eight in turn, in our DFT code, 17 runs (48 atoms): 133 to 1,562 s each on 4 vCPUs (AMD EPYC 9755).", "relaxations with a learned potential, and not DFT (48 atoms): 5 s on one shared H100.", "r²SCAN+rVV10 single point in our DFT code, 5 runs (108 atoms): 28 to 123 s each on 16 vCPUs (AMD EPYC, AMD EPYC 9755, Intel Xeon 6975P-C).", "r²SCAN+rVV10 relaxation in our DFT code, 12 runs (108 atoms): 92 to 339 s each on 16 vCPUs (AMD EPYC 9755).", "HSE06 single point in our DFT code (108 atoms): 13 s on one H200.", "HSE06 relaxation in our DFT code, 15 runs (108 atoms): 13 to 49 s each on one H100.", "HSE06 search for a lower electronic state in our DFT code, 6 runs (108 atoms): 33 to 129 s each on one H100.", "r²SCAN+rVV10 search for a lower electronic state in our DFT code, 3 runs (108 atoms): 303 to 752 s each on 16 vCPUs (AMD EPYC 9755).", "screened hybrid single point in our DFT code (108 atoms): 24 s on one H200.", "screened hybrid single point with a search for a lower electronic state in our DFT code, 5 runs (108 atoms): 39 to 126 s each on one H100.", "rev-vdW-DF2 single point in our DFT code (108 atoms): 30 s on 16 vCPUs (AMD EPYC).", "rev-vdW-DF2 relaxation with a search for a lower electronic state in our DFT code, 5 runs (108 atoms): 103 to 438 s each on 16 vCPUs (AMD EPYC 9755, Intel Xeon 6975P-C).", "r²SCAN+rVV10 spin–orbit single point in our DFT code (108 atoms): 11 s on one H200.", "r²SCAN+rVV10 spin–orbit single point with a search for a lower electronic state in our DFT code, 3 runs (108 atoms): 21 to 28 s each on one H100."]}